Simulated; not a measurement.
{"formula": "Gd2BiI2", "space_group": "P-3m1", "property": "band gap", "method": {"name": "HSE06, without phonons or spin–orbit coupling", "program": "dft", "known_error": "In our tests HSE06 left no gap in two magnets that are measured to have one of about 1 eV or more."}, "notes": ["The calculation keeps the crystal's symmetry, so it could miss a gap that needs orbitals or charges to order, or atoms to pair.", "The remaining notes are on the crystal's structure and ground state.", "Without a U, r²SCAN+rVV10 can turn an insulating oxide or halide with moments into a metal."], "caution": "The crystal's structure or ground state is in some doubt; see the notes after the results.", "values": {"band_gap_eV": 0.0}, "structure": {"cell": {"a": 4.39, "c": 10.786}, "sites": [["Gd", "2d", "1/3", "2/3", 0.1643], ["Bi", "1a", 0, 0, 0], ["I", "2d", "1/3", "2/3", 0.6577]], "relaxed_in": "r²SCAN+rVV10", "starting_structure": "a calculated one from the Alexandria database"}, "ground_state": {"method": "r²SCAN+rVV10", "program": "dft", "energy_above_hull_meV_per_atom": 15, "band_gap_eV": 0.0, "band_gap_with_spin_orbit_eV": 0.0, "magnetic_order": "antiferromagnetic"}, "notes_on_the_results": {"notes": ["The remaining notes are on the crystal's structure and ground state.", "r²SCAN+rVV10 can choose the wrong magnetic order in a metal."]}, "run_times": {"this_property": ["HSE06 single point with band energies, 2 runs (5 atoms, 72 k-points, bands at 6 k-points, spin-polarised): 93 s to 3.4 min each on 16 vCPUs.", "PBEsol+U single point, 2 runs (5 atoms, 36 k-points, spin-polarised): 8 to 12 s each on 4 vCPUs (Intel Xeon).", "PBEsol+U search for the lowest filling of the orbitals (5 atoms, 36 k-points, spin-polarised, light settings): 13 s on 4 vCPUs (Intel Xeon 6975P-C).", "Together these used 81 vCPU-minutes."]}}